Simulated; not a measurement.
{"formula": "Sr2TeCl2", "space_group": "P-3m1", "property": "band gap", "method": {"name": "HSE06, without phonons or spin–orbit coupling, but for the values that name the coupling", "program": "dft", "known_error": "In our tests on 150 semiconductors to which it gave 1 to 4 eV, HSE06 missed the measured gap by 0.3 eV on average, and was up to about 1 eV too narrow in ionic ones."}, "notes": ["The change that spin–orbit coupling makes to the gap is from HSE06 made self-consistent with it.", "In our tests on 16 gaps under 4 eV, HSE06 with the coupling was 0.2 eV narrower than measured on average, and it can be 1 eV narrower in an ionic crystal."], "values": {"band_gap_eV": 3.87, "gap_type": "indirect", "valence_top_at": "Γ", "conduction_bottom_at": "M", "least_direct_gap_eV": 4.19, "least_direct_gap_at": "Γ", "band_gap_with_spin_orbit_eV": 3.61, "least_direct_gap_with_spin_orbit_eV": 3.93}, "structure": {"cell": {"a": 4.778, "c": 7.996}, "sites": [["Sr", "2d", "1/3", "2/3", 0.2406], ["Te", "1a", 0, 0, 0], ["Cl", "2d", "1/3", "2/3", 0.6258]], "relaxed_in": "r²SCAN+rVV10", "starting_structure": "a calculated one from the Alexandria database"}, "ground_state": {"method": "r²SCAN+rVV10", "program": "dft", "energy_above_hull_meV_per_atom": 16, "band_gap_eV": 3.38, "band_gap_with_spin_orbit_eV": 3.15, "magnetic_order": "none"}, "run_times": {"this_property": ["HSE06 single point with band energies (5 atoms, 36 k-points, bands at 3 k-points): 10 s on 16 vCPUs (Intel Xeon Platinum 8259CL).", "HSE06 single point (5 atoms, 36 k-points): 6 s on 16 vCPUs (AMD EPYC).", "HSE06+SOC single point (5 atoms, 36 k-points): 21 s on 16 vCPUs (AMD EPYC).", "Together these used 9.9 vCPU-minutes."]}}